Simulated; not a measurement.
{"formula": "NaMgCl3", "space_group": "R-3", "property": "elastic stiffness", "method": {"name": "r²SCAN, from the stresses under strains of about 1% with the atoms relaxed, at 0 K", "program": "dft", "known_error": "In our tests of r²SCAN on semiconductors and insulators without moments, the bulk modulus was typically 6% from the measured one (167 crystals), and the shear modulus 4%, mostly too high (57)."}, "notes": ["The constants are the independent ones, in Voigt's notation, with x along a and y in the plane of a and b.", "The first three moduli are a polycrystal's, as Hill's means of Reuss's and Voigt's bounds, and they give the sound speeds and the Debye temperature. The hydrostatic bulk modulus is a single crystal's, in the limit of zero pressure. The minimum conductivity is Cahill's estimate of what vibrations alone would carry in the same solid fully disordered, at high temperature, and isn't the crystal's.", "An elastically stable crystal can still have unstable vibrations.", "The remaining notes are on the crystal's structure and ground state.", "The gap of a halide in r²SCAN is typically 25 to 35% too narrow, by our tests."], "caution": "The crystal's structure or ground state is in some doubt; see the notes after the results.", "values": {"bulk_modulus_GPa": 31.5, "shear_modulus_GPa": 15.0, "young_modulus_GPa": 38.8, "poisson_ratio": 0.29, "elastically_stable": true, "elastic_constants_GPa": {"C11": 55.8, "C12": 23.8, "C13": 19.8, "C33": 46.8, "C44": 14.5, "C14": -0.5, "C15": 3.3}, "density_g_per_cm3": 2.24, "hydrostatic_bulk_modulus_GPa": 31.3, "bulk_modulus_bounds_GPa": [31.3, 31.7], "shear_modulus_bounds_GPa": [14.7, 15.3], "universal_anisotropy_index": 0.24, "bulk_over_shear_modulus": 2.1, "young_moduli_along_x_y_z_GPa": [41.0, 41.0, 36.9], "linear_compressibilities_along_x_y_z_per_TPa": [9.18, 9.18, 13.6], "longitudinal_sound_speed_km_per_s": 4.79, "transverse_sound_speed_km_per_s": 2.59, "mean_sound_speed_km_per_s": 2.89, "debye_temperature_K": 303, "minimum_lattice_thermal_conductivity_W_per_m_K": 0.69}, "structure": {"cell": {"a": 6.514, "c": 18.583}, "sites": [["Na", "6c", 0, 0, 0.147], ["Mg", "6c", 0, 0, 0.3393], ["Cl", "18f", 0.0096, 0.3715, 0.9233]], "relaxed_in": "r²SCAN", "starting_structure": "a calculated one from the Materials Cloud three-dimensional crystals database, as copied in the data set Massive Atomic Diversity"}, "ground_state": {"method": "r²SCAN", "program": "dft", "energy_above_hull_meV_per_atom": 6, "magnetic_order": "none"}, "notes_on_the_results": {"notes": ["The remaining notes are on the crystal's structure and ground state.", "Only estimates put some other structures of this formula higher, so one may still be lower. They rest partly on a stored DFT result in the DFT code's r²SCAN+rVV10, shifted by a fit to the scale of the DFT code's r²SCAN, and partly on structures that a learned potential relaxed, and DFT didn't."]}, "run_times": {"this_property": ["r²SCAN relaxation in a fixed cell for the elastic constants, 5 runs (10 atoms, 98 k-points): from 6 s (1 step) to 18 s (3 steps) on 16 vCPUs (AMD EPYC), summing to 57 s."]}}